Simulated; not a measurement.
{"material": "W(110) on B₂O₃(01−11) (trigonal boria structure)", "family": "metal films on oxides and halides", "design": {"metal": "W(110)", "substrate": "B2O3(01-11)"}, "interface": "W(110) on B₂O₃(01−11) (trigonal boria structure)", "metal_structure": "bcc", "model": "A clean film on a clean face, at 0 K. It is strained to a common cell with at least six of its atoms to a layer, and never to a smaller one or a multiple of that, even where the two lattices match, so it usually meets the face at many different sites. The work of adhesion is the work to part them, or twice the metal's surface energy if that is less. The contact angle follows from it by the Young–Dupré equation.", "method": "r²SCAN+rVV10 with PAW at 450 eV, in the DFT code. The learned potential PET-MAD searched for the face's reconstruction and the film's placing, and DFT relaxed the lowest that it found, with the ceramic's lower half held and the film's outer layers rigid. There is no dipole correction. Each material's crystal and surface energy, and an insulator's band edges, were calculated once beforehand, and aren't among this design's timed runs.", "check_against_measurements": {"summary": "The work of adhesion was compared with published wetting, mostly read at second hand (Harding 1970, Ogino 1973, Li 1992, Gladkikh 2015, and others). Nearly all is of liquid drops, whose works were divided by 0.78, the median ratio of the liquids' measured tensions to the calculated surface energies. On 46 pairs, changes were 0.73 J/m² off, against 0.84 for predicting none, but changes of substrate alone were no better than predicting none, and Fe, Co and Ni on silica came out about 1 J/m² too low. So the least change is supported only for a change of metal. A single contact angle, fitted to all pairs, does better, at 0.60. Pairs that reacted in the laboratory were left out, though some are allowed here, such as Ti on MgO. The angle was not scored, and the height and the barrier are unchecked. Three pairs that were found later, on Y₂O₃ and BaTiO₃, were missed by 0.4 to 0.6 J/m², and leave those figures nearly as they are. Only 16 of the listed crystals were compared, so the rest are unchecked, as are films of Sb, Bi and compounds.", "properties": {"work of adhesion": {"bar": "missed, with an error in a change of 0.73 J/m² where at most 0.45 was allowed, and 73% of signs right where 80% were needed", "least_change_taken_as_resolved": "0.8 J/m²"}}, "failed": {"a work of adhesion's change between two substrates": "an error in a change of 0.68 J/m², against a bar of 0.45 and 0.60 for predicting no change"}}, "known_limit": "The work to part is the strained film's, while the metal's surface energy is the unstrained one. The contact angle, the cap on the work of adhesion and any interface energy therefore mix the two, and may be biased where the strain changes the film's area by over 5%, as it does in this cell. The size of that bias wasn't calculated.", "work_of_adhesion_J_per_m2": 0.75, "work_to_part_J_per_m2": 0.75, "work_to_part_before_sides_relax_J_per_m2": 1.8, "work_to_part_by_PET_MAD_J_per_m2": 0.29, "given_back_as_sides_relax_J_per_m2": {"film": 0.11, "ceramic": 0.94}, "contact_angle_degrees": 144, "metal_surface_energy_J_per_m2": 3.91, "ceramic_surface_energy_mean_of_both_faces_J_per_m2": 0.57, "first_layer_above_highest_ceramic_atom_angstrom": 2.16, "first_layer_to_nearest_ceramic_atom": {"W–O": {"least_angstrom": 2.13, "mean_angstrom": 2.88, "film_atoms": 12, "film_atoms_near_the_least": 4, "near_means_within_angstrom": 0.35}, "W–B": {"least_angstrom": 2.48, "mean_angstrom": 3.1, "film_atoms": 12, "film_atoms_near_the_least": 4, "near_means_within_angstrom": 0.35}}, "in_the_top_angstrom_of_a_cell_of_the_bare_face": "4 O and 3 B", "area_angstrom2": 78.1, "film_principal_strains": [-0.0328, -0.0474], "angle_as_laid_between_film_shortest_in_plane_bond_and_face_shortest_repeat_degrees": 34.9, "k_mesh": [6, 2, 1], "electron_barrier_with_HSE06_edges_eV": 3.25, "ceramic_HSE06_gap_on_its_mesh_eV": 8.53, "barrier_range_over_the_middle_atoms_eV": 0.42, "barrier_definition": "The bulk's HSE06 conduction edge, lined up on the electrostatic potential at the slab's middle atoms, less the slab's r²SCAN+rVV10 Fermi level. The range is the span of those atoms' line-ups. That span is between single sites of a thin, relaxed slab, and isn't the mean's error. In 173 test designs the innermost atoms alone moved the mean by at most about 0.25 eV.", "bulk_HSE06_and_r2SCAN_edges_seconds_on_16_CPUs": 144, "crystals": ["B₂O₃ is indexed in P3121, with a = 4.324 Å, c = 8.221 Å, as DFT relaxed it. It started from the Crystallography Open Database's entry 1510796, which PET-MAD relaxed first."], "structure_relaxed_by_PET_MAD": {"cell_angstrom": [[4.324, 0.0, 0.0], [0.0, 18.068, 0.0], [0.0, 0.0, 29.231]], "elements": ["O", "O", "B", "B", "O", "O", "O", "O", "B", "B", "O", "O", "B", "B", "O", "O", "B", "B", "O", "O", "B", "B", "O", "O", "O", "O", "B", "B", "O", "O", "O", "O", "B", "B", "O", "O", "O", "O", "B", "B", "O", "O", "B", "B", "O", "O", "B", "B", "O", "O", "B", "B", "O", "O", "O", "O", "B", "B", "O", "O", "O", "O", "B", "B", "O", "O", "O", "O", "B", "B", "O", "O", "B", "B", "O", "O", "B", "B", "O", "O", "B", "B", "O", "O", "O", "O", "B", "B", "O", "O", "W", "W", "W", "W", "W", "W", "W", "W", "W", "W", "W", "W", "W", "W", "W", "W", "W", "W", "W", "W", "W", "W", "W", "W", "W", "W", "W", "W", "W", "W", "W", "W", "W", "W", "W", "W", "W", "W", "W", "W", "W", "W", "W", "W", "W", "W", "W", "W"], "positions_angstrom": [[1.772, 1.654, 5.5], [3.934, 10.688, 5.5], [2.353, 0.506, 5.929], [0.191, 9.541, 5.929], [3.866, 8.329, 5.776], [1.704, 17.363, 5.776], [0.318, 3.383, 6.043], [2.48, 12.417, 6.043], [1.212, 2.461, 6.46], [3.374, 11.495, 6.46], [2.79, 4.724, 6.381], [0.628, 13.758, 6.381], [4.155, 4.572, 6.436], [1.993, 13.606, 6.436], [3.462, 0.568, 6.755], [1.3, 9.602, 6.755], [2.002, 5.764, 6.763], [4.164, 14.798, 6.763], [0.629, 5.652, 6.752], [2.791, 14.687, 6.752], [3.601, 7.736, 6.985], [1.44, 16.77, 6.985], [2.503, 6.954, 7.182], [0.341, 15.988, 7.182], [1.518, 2.213, 7.79], [3.68, 11.248, 7.79], [3.154, 0.044, 7.98], [0.992, 9.078, 7.98], [4.272, 8.184, 8.108], [2.111, 17.218, 8.108], [4.181, 3.432, 8.932], [2.019, 12.466, 8.932], [0.929, 2.578, 8.971], [3.091, 11.612, 8.971], [3.858, 0.453, 9.068], [1.696, 9.487, 9.068], [2.488, 4.891, 9.532], [0.326, 13.925, 9.532], [3.524, 4.095, 9.93], [1.362, 13.129, 9.93], [0.635, 6.233, 9.938], [2.797, 15.267, 9.938], [1.998, 6.078, 9.995], [4.16, 15.112, 9.995], [1.509, 2.162, 10.154], [3.671, 11.196, 10.154], [4.155, 7.299, 10.22], [2.003, 16.336, 10.267], [2.794, 7.145, 10.316], [0.641, 16.16, 10.372], [3.565, 0.208, 10.391], [1.376, 9.233, 10.371], [0.324, 8.462, 10.768], [2.521, 17.49, 10.804], [3.844, 3.864, 11.255], [1.662, 12.883, 11.262], [0.943, 1.764, 11.327], [3.102, 10.741, 11.301], [4.228, 0.88, 11.4], [2.033, 9.893, 11.379], [2.072, 5.11, 12.214], [4.313, 14.123, 12.437], [3.188, 4.306, 12.359], [1.027, 13.193, 12.426], [1.55, 2.201, 12.498], [3.732, 11.068, 12.476], [0.311, 6.405, 13.022], [2.702, 15.407, 13.644], [1.477, 5.74, 13.264], [3.691, 14.472, 13.601], [2.732, 7.726, 13.218], [0.899, 16.902, 13.625], [4.104, 7.609, 13.311], [2.26, 16.696, 13.73], [3.635, 3.977, 13.613], [1.484, 12.642, 13.601], [1.927, 8.763, 13.622], [4.404, 17.947, 13.951], [0.562, 8.668, 13.659], [3.051, 17.795, 13.888], [1.278, 2.112, 13.817], [3.452, 10.707, 13.749], [0.503, 1.136, 14.409], [2.453, 9.882, 14.188], [1.928, 5.448, 14.545], [3.994, 13.716, 14.724], [2.706, 4.184, 14.667], [0.606, 12.564, 14.711], [1.791, 3.027, 14.721], [4.174, 11.297, 14.761], [4.33, 1.557, 16.915], [6.519, 3.083, 16.817], [4.288, 4.606, 16.921], [6.482, 6.118, 16.701], [4.336, 7.674, 16.94], [6.507, 9.198, 16.913], [4.34, 10.744, 16.836], [6.464, 12.246, 16.98], [4.358, 13.762, 16.834], [6.495, 15.248, 17.018], [4.348, 16.687, 17.04], [6.516, 0.098, 17.021], [4.348, 0.162, 19.225], [6.508, 1.665, 19.196], [4.351, 3.164, 19.153], [6.506, 4.672, 19.143], [4.346, 6.163, 19.131], [6.506, 7.672, 19.154], [4.346, 9.17, 19.172], [6.513, 10.678, 19.169], [4.349, 12.181, 19.188], [6.515, 13.686, 19.196], [4.349, 15.194, 19.23], [6.511, 16.706, 19.244], [4.348, 1.652, 21.496], [6.51, 3.157, 21.496], [4.348, 4.663, 21.496], [6.51, 6.168, 21.496], [4.348, 7.674, 21.496], [6.51, 9.18, 21.496], [4.348, 10.686, 21.496], [6.51, 12.191, 21.496], [4.348, 13.697, 21.496], [6.51, 15.203, 21.496], [4.348, 16.708, 21.496], [6.51, 0.146, 21.496], [4.348, 0.146, 23.731], [6.51, 1.652, 23.731], [4.348, 3.157, 23.731], [6.51, 4.663, 23.731], [4.348, 6.168, 23.731], [6.51, 7.674, 23.731], [4.348, 9.18, 23.731], [6.51, 10.686, 23.731], [4.348, 12.191, 23.731], [6.51, 13.697, 23.731], [4.348, 15.203, 23.731], [6.51, 16.708, 23.731]]}, "structure_relaxed_by_DFT": {"cell_angstrom": [[4.324, 0.0, 0.0], [0.0, 18.068, 0.0], [0.0, 0.0, 29.231]], "elements": ["O", "O", "B", "B", "O", "O", "O", "O", "B", "B", "O", "O", "B", "B", "O", "O", "B", "B", "O", "O", "B", "B", "O", "O", "O", "O", "B", "B", "O", "O", "O", "O", "B", "B", "O", "O", "O", "O", "B", "B", "O", "O", "B", "B", "O", "O", "B", "B", "O", "O", "B", "B", "O", "O", "O", "O", "B", "B", "O", "O", "O", "O", "B", "B", "O", "O", "O", "O", "B", "B", "O", "O", "B", "B", "O", "O", "B", "B", "O", "O", "B", "B", "O", "O", "O", "O", "B", "B", "O", "O", "W", "W", "W", "W", "W", "W", "W", "W", "W", "W", "W", "W", "W", "W", "W", "W", "W", "W", "W", "W", "W", "W", "W", "W", "W", "W", "W", "W", "W", "W", "W", "W", "W", "W", "W", "W", "W", "W", "W", "W", "W", "W", "W", "W", "W", "W", "W", "W"], "positions_angstrom": [[1.772, 1.654, 5.5], [3.934, 10.688, 5.5], [2.353, 0.506, 5.929], [0.191, 9.541, 5.929], [3.866, 8.329, 5.776], [1.704, 17.363, 5.776], [0.318, 3.383, 6.043], [2.48, 12.417, 6.043], [1.212, 2.461, 6.46], [3.374, 11.495, 6.46], [2.79, 4.724, 6.381], [0.628, 13.758, 6.381], [4.155, 4.572, 6.436], [1.993, 13.606, 6.436], [3.462, 0.568, 6.755], [1.3, 9.602, 6.755], [2.002, 5.764, 6.763], [4.164, 14.798, 6.763], [0.629, 5.652, 6.752], [2.791, 14.687, 6.752], [3.601, 7.736, 6.985], [1.44, 16.77, 6.985], [2.503, 6.954, 7.182], [0.341, 15.988, 7.182], [1.518, 2.213, 7.79], [3.68, 11.248, 7.79], [3.154, 0.044, 7.98], [0.992, 9.078, 7.98], [4.272, 8.184, 8.108], [2.111, 17.218, 8.108], [4.181, 3.432, 8.932], [2.019, 12.466, 8.932], [0.929, 2.578, 8.971], [3.091, 11.612, 8.971], [3.858, 0.453, 9.068], [1.696, 9.487, 9.068], [2.488, 4.891, 9.532], [0.326, 13.925, 9.532], [3.524, 4.095, 9.93], [1.362, 13.129, 9.93], [0.635, 6.233, 9.938], [2.797, 15.267, 9.938], [1.998, 6.078, 9.995], [4.16, 15.112, 9.995], [1.509, 2.162, 10.154], [3.671, 11.196, 10.154], [4.158, 7.296, 10.246], [2.006, 16.334, 10.29], [2.794, 7.15, 10.305], [0.64, 16.166, 10.36], [3.571, 0.215, 10.404], [1.382, 9.239, 10.383], [0.328, 8.464, 10.766], [2.526, 17.492, 10.802], [3.847, 3.854, 11.242], [1.671, 12.872, 11.246], [0.951, 1.789, 11.34], [3.11, 10.762, 11.315], [4.238, 0.89, 11.401], [2.042, 9.903, 11.377], [2.098, 5.119, 12.215], [4.329, 14.106, 12.422], [3.202, 4.302, 12.367], [1.042, 13.179, 12.428], [1.573, 2.24, 12.481], [3.756, 11.098, 12.466], [0.334, 6.408, 13.02], [2.714, 15.392, 13.613], [1.499, 5.738, 13.282], [3.693, 14.444, 13.593], [2.752, 7.737, 13.198], [0.909, 16.891, 13.601], [4.122, 7.613, 13.302], [2.269, 16.68, 13.704], [3.665, 3.963, 13.6], [1.519, 12.631, 13.581], [1.948, 8.779, 13.595], [4.416, 17.953, 13.892], [0.58, 8.683, 13.619], [3.061, 17.783, 13.84], [1.285, 2.138, 13.807], [3.479, 10.724, 13.747], [0.505, 1.139, 14.33], [2.466, 9.905, 14.14], [1.966, 5.458, 14.547], [4.003, 13.687, 14.704], [2.768, 4.196, 14.7], [0.674, 12.548, 14.739], [1.796, 3.042, 14.713], [4.213, 11.28, 14.753], [4.29, 1.574, 16.941], [6.454, 3.084, 16.824], [4.216, 4.601, 16.884], [6.409, 6.135, 16.747], [4.276, 7.667, 16.964], [6.448, 9.199, 16.944], [4.266, 10.728, 16.859], [6.395, 12.263, 16.937], [4.296, 13.763, 16.815], [6.451, 15.233, 17.013], [4.305, 16.691, 17.026], [6.474, 0.104, 17.011], [4.298, 0.147, 19.212], [6.464, 1.659, 19.191], [4.303, 3.159, 19.147], [6.461, 4.666, 19.13], [4.295, 6.163, 19.132], [6.452, 7.665, 19.162], [4.292, 9.177, 19.181], [6.461, 10.678, 19.166], [4.305, 12.186, 19.165], [6.467, 13.687, 19.176], [4.301, 15.192, 19.215], [6.46, 16.706, 19.22], [4.301, 1.648, 21.489], [6.463, 3.154, 21.489], [4.301, 4.66, 21.489], [6.463, 6.165, 21.489], [4.301, 7.671, 21.489], [6.463, 9.177, 21.489], [4.301, 10.682, 21.489], [6.463, 12.188, 21.489], [4.301, 13.694, 21.489], [6.463, 15.199, 21.489], [4.301, 16.705, 21.489], [6.463, 0.142, 21.489], [4.301, 0.142, 23.725], [6.463, 1.648, 23.725], [4.301, 3.154, 23.725], [6.463, 4.66, 23.725], [4.301, 6.165, 23.725], [6.463, 7.671, 23.725], [4.301, 9.176, 23.725], [6.463, 10.682, 23.725], [4.301, 12.188, 23.725], [6.463, 13.694, 23.725], [4.301, 15.199, 23.725], [6.463, 16.705, 23.725]]}, "run_times": ["search of a film's placings with PET-MAD (138 atoms): 132 s on 16 vCPUs (AMD EPYC).", "r²SCAN+rVV10 relaxation of a slab, 5 runs (48 to 138 atoms): 29 to 382 s each on 16 vCPUs (AMD EPYC).", "r²SCAN+rVV10 levels of a slab (138 atoms): 127 s on 16 vCPUs (AMD EPYC)."]}